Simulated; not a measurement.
{"formula": "Ba3Cu4Al2", "space_group": "C2/m", "property": "orbital make-up of the electronic states", "method": {"name": "r²SCAN, with Löwdin's projections of the states", "program": "our DFT code", "known_error": "In our tests on 61 crystals, our DFT code and VASP agreed within 0.05 eV on a centre and 1 point on a share nine times in ten, but another choice of orbitals often changes a share by 10 to 60% of itself, and typically moves a centre by 0.1 eV, or by 0.3 for an early metal's d and 0.7 for a metal's p."}, "notes": ["Our DFT code projects the states on free atoms' orbitals, made orthogonal by Löwdin's method, and our own script averages over energy, so counts and shares are approximate.", "A shell's centre is the mean energy of the middle 80% of its filled states, over all its element's atoms, and its marks are the means around their 10% and 90% points. Its count includes its share of the bonds, so a formally empty shell has one too.", "Energies are from the Fermi level, and states are counted down to −12 eV, or −17 for Ba 5p and Al 3p. A shell may have gaps between its marks, so its centre is a mean and needn't be a level. Weight in a distant band can pull a mark far out, and the centre too.", "Densities of states are of both spins, and are converged to about 5%, except beside narrow peaks and in dips. Those at the Fermi level are averaged over about 0.1 eV, so beside a steep edge they take in its tail.", "The rest of the states lies in shells that aren't named, such as most elements' outer s, or in no orbital, as between the atoms. Most metals' empty p shells aren't projected on, so their neighbours' counts and shares take in part of that weight.", "The empty d shell of Ba is projected on for the shares, and not for the counts.", "The d shell of Ba is wide enough to take in part of the neighbours' states, so its weight at the Fermi level can be too high.", "These states are calculated without spin–orbit coupling, which would split Ba 5p."], "values": {"filled_shells": {"Ba 5p": {"electrons_per_atom": 6.0, "centre_eV": -14.1, "lower_mark_eV": -14.4, "upper_mark_eV": -13.8}, "Cu 3d": {"electrons_per_atom": 9.8, "centre_eV": -3.07, "lower_mark_eV": -3.9, "upper_mark_eV": -2.4}, "Al 3p": {"electrons_per_atom": 3.1, "centre_eV": -2.06, "lower_mark_eV": -5.1, "upper_mark_eV": -0.2}}, "states_at_the_fermi_level_per_eV_per_atom": 0.62, "mean_states_per_eV_per_atom_in_ranges_from_the_fermi_level": {"−1.5 to 0 eV": 0.52, "−0.3 to 0 eV": 0.62, "0 to 0.3 eV": 0.55, "0 to 1.5 eV": 0.69}, "shares_at_the_fermi_level_percent": {"Ba 5d": 41, "Al 3p": 32, "Cu 3d": 9, "the rest": 18}, "states_at_the_fermi_level_per_eV_per_atom_of_its_element": {"Ba 5d": 0.76, "Cu 3d": 0.13, "Al 3p": 0.89}}, "structure": {"cell": {"a": 11.759, "b": 4.341, "c": 9.346, "beta": 99.85}, "sites": [["Ba", "2a", 0, 0, 0], ["Ba", "4i", 0.3875, 0, 0.6104], ["Cu", "4i", 0.1241, 0, 0.6933], ["Cu", "4i", 0.2576, 0, 0.931], ["Al", "4i", 0.3094, 0, 0.2028]], "relaxed_in": "r²SCAN", "starting_structure": "a calculated one from the Alexandria database"}, "ground_state": {"method": "r²SCAN", "program": "our DFT code", "energy_above_hull_meV_per_atom": 44, "magnetic_order": "none"}, "notes_on_the_results": {"notes": ["Within 1.5 eV of the Fermi level the density of states, per eV and atom and averaged over about 0.1 eV, is highest (0.92) at +1.40 eV. Within 1.5 eV of the Fermi level it is lowest (0.35) at −0.90 eV."]}, "run_times": {"this_property": ["Our DFT code, r²SCAN single point with density of states, 2 runs (9 atoms, 324 k-points, 1,792-point k-mesh for the density of states): 31 to 41 s each on 16 vCPUs (AMD EPYC).", "Of these, the runs added for the analysis of the shells (methods run: r²SCAN) used 11 vCPU-minutes.", "Of these, the runs added for the analysis of the Fermi level (methods run: r²SCAN) used 8.3 vCPU-minutes.", "A calculation may also rest on runs that weren't added for it."]}}